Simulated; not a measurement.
{"formula": "BaFe2(P2O7)2", "space_group": "C2/c", "property": "band gap and magnetic moments under pressure", "method": {"name": "r²SCAN+U (U = 2.5 eV on Fe), from cells of slightly less and more volume with the shape and atoms relaxed, at 0 K", "program": "dft", "known_error": "In our tests of r²SCAN on nine mostly stiff crystals without moments, the gap's dE/d ln V was on average 1.0 eV from the measured one and its dE/dP 7 meV per GPa, though a soft crystal's error per GPa can be many times that, and those tests say nothing of a magnet's slopes."}, "notes": ["The remaining notes are on the crystal's structure and ground state.", "A real form can lie above another if it is made at high pressure or temperature. DFT can also misrank two forms, as r²SCAN puts rutile above anatase, and hcp Co above bcc.", "In our tests on oxides, the gap in r²SCAN with a U missed measured ones by 0.5 eV on average, and was about as often too wide as too narrow.", "r²SCAN+U can choose the wrong magnetic order, or give one to a crystal that really has none."], "caution": "Some of these results are doubtful; see the notes after them.", "structure": {"cell": {"a": 10.64, "b": 10.485, "c": 9.71, "beta": 103.21}, "sites": [["Ba", "4c", 0.25, 0.25, 0], ["Fe", "4a", 0, 0, 0], ["Fe", "4e", 0, 0.4506, 0.25], ["P", "8f", 0.0596, 0.3096, 0.5571], ["P", "8f", 0.2194, 0.0436, 0.2992], ["O", "8f", 0.0217, 0.1739, 0.5848], ["O", "8f", 0.0336, 0.4014, 0.8941], ["O", "8f", 0.0654, 0.3304, 0.4051], ["O", "8f", 0.1261, 0.0821, 0.1631], ["O", "8f", 0.1556, 0.0078, 0.4176], ["O", "8f", 0.1821, 0.4421, 0.2146], ["O", "8f", 0.1999, 0.3262, 0.6589]], "relaxed_in": "r²SCAN+U (U = 2.5 eV on Fe)", "starting_structure": "a measured one from the Crystallography Open Database"}, "values": {"gap_slope_with_pressure_meV_per_GPa": null, "gap_slope_with_log_volume_eV": null, "least_direct_gap_slope_with_log_volume_eV": -5.68, "log_moment_slope_with_log_volume": -0.01, "hydrostatic_bulk_modulus_GPa": 61.1}, "ground_state": {"method": "r²SCAN+U", "program": "dft", "energy_above_hull_meV_per_atom": 8, "band_gap_eV": 2.66, "magnetic_order": "ferrimagnetic"}, "notes_on_the_results": {"notes": ["With 2% less and more volume (steps of 0.02 in ln V), and the shape and atoms relaxed, in the same magnetic order, the pressure changes by +1.24 and −1.21 GPa, which is a bulk modulus of 61.1 GPa. Each 1% of volume changes a by 0.17%, b by 0.38% and c by 0.47%, and the angles too.", "The r²SCAN+U gap changes by +86 meV when squeezed and by −98 meV when stretched. Those make no single slope. The squeezed side alone gives a dE/d ln V of −4.30 eV and the stretched side −4.89, and neither counts as a result.", "The least direct gap changes by +109 meV when squeezed and by −118 meV when stretched, so its dE/d ln V is −5.68 eV and its dE/dP is 92.9 meV per GPa.", "The integral of the spin density's size, which is 0.47 μB per atom, changes by +0.01% when squeezed and by −0.02% when stretched, so d ln m/d ln V is −0.01.", "The remaining notes are on the crystal's structure and ground state.", "The crystal lies 8 meV per atom above another structure of this formula, a measured one (COD 1562446) in space group P-1.", "Its opposed Fe moments are equal, as in an antiferromagnet, and it counts as ferrimagnetic only because no symmetry relates their sites."]}, "run_times": {"this_property": ["r²SCAN+U relaxation in a fixed cell, 7 runs (42 atoms, 75 k-points, spin-polarised): from 59 s (3 steps) to 2.0 min (6 steps) on 16 vCPUs (AMD EPYC), summing to 11 min.", "r²SCAN+U single point with band energies, 3 runs (42 atoms, 75 k-points, spin-polarised): from 62 s (bands at 51 k-points) to 69 s (bands at 52 k-points) on 16 vCPUs (AMD EPYC), summing to 3.3 min.", "Together these used 3.8 vCPU-hours."]}}